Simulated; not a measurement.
{"step": "Al(CH3)3I* + ZrI3* → Al(CH3)2I* + Zr(CH3)I3*", "face": "D0₂₃-ZrAl₃(110)", "about": "Part of a network of reactions for the thermal atomic layer deposition of ZrAl3 on itself. The slab was cut from the crystal at rev-vdW-DF2's lattice (a = 4.007, c = 17.296 Å), and is 8.6 Å thick, with its lowest 57% of atoms held and Al outermost. In rev-vdW-DF2 it had the lowest surface energy of 26 endings of 5 low-index faces that aren't polar, each in its smallest cell, at chemical potentials midway between those of the film's equilibria with its two neighbouring solids. In rev-vdW-DF2's tests of this slab with Cl, CO and an adatom, a finer k-mesh than the energies' moved an energy of adsorption by up to 0.03 eV (1.9%), a wider cell (where the site was the same) by 0.01 eV (0.7%), and more held layers by 0.05 eV (3.6%), where the percentages are of those energies' mean size. The film is taken to be this form of the crystal, though it may grow in another, or be amorphous.", "method": "Plane-wave PAW DFT in our DFT code. rev-vdW-DF2 made the structures and vibrations, from starts that learned potentials proposed, and r²SCAN+rVV10, optB88-vdW and RPBE are single points on those structures. optB88-vdW is close kin to rev-vdW-DF2, so their agreement shows little, and RPBE has no dispersion, so it binds large fragments too weakly. A star marks what is adsorbed. Each fragment is alone in its cell on a clean face, where a film that grows is crowded and rough. Energies are electronic, with no zero-point energy unless they say so. The slab is Al66Zr18, with its lowest 48 atoms held, in a cell of 1.47 nm² by 27.5 Å, with a dipole correction. Its k-mesh is 2×2 shifted for structures and 3×3 shifted for energies, which are extrapolated from a Gaussian smearing of 0.2 eV. Each energy had a search for lower electronic states. rev-vdW-DF2's also tested for a magnet, and the other methods have spin only where it found one. Wavenumbers are with the slab held still, so by the reduced mass the stretch of a bond to one of its atoms is too low, by up to about half where that atom is much the lighter. Reactants and products are each at their lowest found, and apart, from runs that aren't among those timed here. Atoms count as bonded within 1.22 times the sum of their covalent radii plus 0.1 Å, and hollows of different stacking aren't told apart.", "search": "The learned potential PET-MAD began 36 scans and 80 guesses with the bonds half made, and refined the lowest, which it also tried at 24 other places. Another learned potential climbed from 32 copies of the lowest tops. DFT tried 2 of the lowest paths, and a lower one may exist. Moves between sites and conformers are taken to be faster than the step. One calculator jumped between all these structures, which is the likely cause of any warning on its trajectory's energy.", "known_errors": ["Against 15 barriers of small molecules on Ru, Rh, Ir and NiAl, derived from measurements (three are those of functionals that match molecular beams, one of them RPBE), the mean absolute error was 0.41 eV (46% of the mean size) in rev-vdW-DF2, 0.50 (55%) in r²SCAN+rVV10, 0.35 (39%) in optB88-vdW and 0.16 (18%) in RPBE. On average rev-vdW-DF2 put the 7 from the gas 0.56 eV (77%) too low, the 5 splittings on the surface 0.29 eV (31%) too low and the 3 recombinations 0.28 eV (22%) too high. In rev-vdW-DF2, 29 differences between them of over 0.2 eV (0.87 on average) were 58% off, and 86% had the right sign. So rev-vdW-DF2 missed our pass mark (0.2 eV and 25%, with differences under 50% off and 85% right in sign). RPBE met it. Trends between faces are barely tested. No measured case had a halogen, a precursor or a large ligand, or was on Mo or a silicide.", "In all 26 whole reactions that were checked against tabulated enthalpies (of metal halides, carbonyls and RuO₄), all four methods put the way from the gaseous precursor to the film too far uphill, by a mean 1.6 to 1.9 eV a molecule (47% to 57% of the mean size). Their spread doesn't show this error, and how it's shared among the steps is unknown.", "A random 162 steps were searched again on PET-MAD alone, about three times as hard and from another seed. In rev-vdW-DF2 its top was over 0.1 eV lower (about 14% of a typical barrier) in 24, and that much higher in 11. Only 10 of the lower ones were converged saddles that lead to the products, and those were at most 0.5 eV lower.", "As a test of the program alone, VASP made r²SCAN+rVV10 single points on the same structures for 1099 steps of smaller fragments without spin. Its barriers differed from our DFT code's by a mean 0.004 eV (0.6% of their mean size), and by at most 0.03."], "outcome": "The top is a saddle that was converged on DFT's forces, with a negative curvature along its mode. DFT relaxations from its two sides gave the structures before and after it. Those could stop at 0.05 eV/Å, so either may be a shelf and no true minimum. It's the highest point of a path of several stages, not all of which DFT followed.", "top_above_the_reactants_eV": {"rev-vdW-DF2": 0.36, "r²SCAN+rVV10": 0.34, "optB88-vdW": 0.34, "RPBE": 0.72, "range": "0.38 eV, 86% of their mean size (0.02 eV without RPBE)"}, "reaction_energy_eV": {"rev-vdW-DF2": -0.75, "r²SCAN+rVV10": -0.9, "optB88-vdW": -0.58, "RPBE": -0.25, "range": "0.65 eV, 105% of their mean size (0.32 eV without RPBE)", "signs": "agree"}, "rates": {"about": "By transition-state theory, at kT/h over the highest in free energy of the top and the two sides, with no tunnelling, diffusion or count of equivalent paths. Where two fragments meet, a constant is per site, and is to be multiplied by both coverages. The adsorbate's atoms vibrate harmonically on a rigid slab, with imaginary modes and those under 50 cm⁻¹ raised to that, which understates the entropy of what is loosely bound.", "°C": [200, 300, 400], "forward": {"rev-vdW-DF2_zero_point_change_to_the_top_eV": 0.01, "rev-vdW-DF2_prefactor_over_the_top_at_300_°C_per_s": "1.5e+11", "log10_rate_constant_per_s": {"rev-vdW-DF2": [7.3, 8.0, 8.4], "r²SCAN+rVV10": [7.5, 8.1, 8.6], "optB88-vdW": [7.5, 8.1, 8.5], "RPBE": [3.5, 4.8, 5.7], "range": [4.0, 3.3, 2.9], "range_without_RPBE": [0.2, 0.1, 0.2]}}, "backward": {"rev-vdW-DF2_zero_point_change_to_the_top_eV": 0.0, "rev-vdW-DF2_prefactor_over_the_top_at_300_°C_per_s": "6.3e+13", "log10_rate_constant_per_s": {"rev-vdW-DF2": [2.1, 4.2, 5.6], "r²SCAN+rVV10": [0.6, 3.0, 4.6], "optB88-vdW": [4.0, 5.7, 6.9], "RPBE": [3.5, 5.3, 6.6], "range": [3.4, 2.7, 2.3], "range_without_RPBE": [3.4, 2.7, 2.3]}}}, "in_rev-vdW-DF2": {"apart": {"Al(CH3)3I*": "I to 2 Al", "ZrI3*": "Zr to 5 Al; I to 1 Al (×3)", "Al(CH3)2I*": "Al to 3 Al and 1 Zr; C to 1 Al; I to 1 Al", "Zr(CH3)I3*": "Zr to 4 Al and 1 Zr; C to 1 Al; I to 1 Al (×3)"}, "along_the_path": {"before": {"eV_against_the_top_on_the_structures_mesh": -0.19, "parting_Al1–C10_Å": 2.42, "forming_C10–Zr15_Å": 2.69, "bonded": "C to 1 Al; I to 1 Al (×4); Zr to 5 Al"}, "top": {"eV_against_the_top_on_the_structures_mesh": 0.0, "parting_Al1–C10_Å": 3.27, "forming_C10–Zr15_Å": 2.62, "bonded": "C to 1 Al; I to 1 Al (×4); Zr to 5 Al"}, "after": {"eV_against_the_top_on_the_structures_mesh": -0.31, "parting_Al1–C10_Å": 4.27, "forming_C10–Zr15_Å": 2.45, "bonded": "C to 1 Al; I to 1 Al (×4); Zr to 5 Al"}}, "at_the_top": {"bonds_to_the_slab_Å": {"C10–Al(s)": [2.14], "I14–Al(s)": [3.03], "Zr15–Al(s)": [2.85, 2.96, 2.96, 3.01, 3.17], "I16–Al(s)": [2.76], "I17–Al(s)": [3.16], "I18–Al(s)": [2.9]}, "own_bonds_Å": {"Al1–C2": 1.95, "Al1–C6": 1.95, "Al1–I14": 2.61, "C10–Zr15": 2.62, "Zr15–I16": 2.99, "Zr15–I17": 2.86, "Zr15–I18": 2.95}, "bader_charge_e": -1.2, "bader_charges_e": {"Al1": 2.16, "C2": -0.74, "C6": -0.76, "C10": -0.69, "I14": -0.73, "Zr15": 1.37, "I16": -0.65, "I17": -0.55, "I18": -0.61}, "work_function_eV": {"clean": 4.21, "with_it": 4.06}, "largest_move_of_a_slab_atom_Å": 0.27, "wavenumbers_cm-1": "28i 19 21 29 33 38 42 47 52 54 64 71 78 86 96 109 115 127 140 145 152 155 174 175 216 250 260 368 552 584 589 628 677 693 705 712 1160 1171 1184 1329 1373 1385 1388 1396 1400 2819 2900 2913 2931 2984 2987 3002 3012 3028", "structure_Å": "Al1 0.00 0.00 3.94; C2 -0.40 1.30 5.33; H3 0.07 2.28 5.14; H4 -0.02 0.93 6.30; H5 -1.48 1.45 5.44; C6 -0.78 -1.74 3.52; H7 -0.03 -2.53 3.65; H8 -1.65 -1.95 4.16; H9 -1.13 -1.78 2.48; C10 -1.03 2.44 2.02; H11 -0.19 3.13 2.23; H12 -1.67 2.51 2.92; H13 -0.65 1.40 1.99; I14 2.40 0.20 2.93; Zr15 -3.50 3.08 1.48; I16 -6.12 3.47 2.88; I17 -2.63 5.47 2.80; I18 -3.78 0.35 2.56; Al(s) -1.06 2.53 -0.12; Al(s) 1.97 -0.50 0.02; Al(s) -3.59 3.04 -1.37; Al(s) -6.14 3.55 0.12; Al(s) -4.14 5.58 0.03; Al(s) -3.05 0.46 -0.25"}}, "run_times": ["a search for a fragment's poses with the learned potential PET-MAD (98 atoms): 662 s on 16 vCPUs (AMD EPYC).", "a search for a step's saddles with the learned potential PET-MAD (102 atoms): 8,856 s on 16 vCPUs (Intel Xeon).", "rev-vdW-DF2 search for a saddle and its ends in our DFT code, with the learned potential PET-MAD choosing the steps (102 atoms): 4,037 s on 16 vCPUs (AMD EPYC).", "rev-vdW-DF2 relaxation of a slab in our DFT code (84 atoms): 34 s on 16 vCPUs (Intel Xeon).", "rev-vdW-DF2 single point on a slab in our DFT code, with a search for lower electronic states, 3 runs (84 to 102 atoms): 20 to 343 s each on 16 vCPUs (AMD EPYC).", "r²SCAN+rVV10 single point on a slab in our DFT code, with a search for lower electronic states, 2 runs (84 to 102 atoms): 112 to 206 s each on 16 vCPUs (AMD EPYC).", "optB88-vdW single point on a slab in our DFT code, with a search for lower electronic states, 2 runs (84 to 102 atoms): 66 to 71 s each on 16 vCPUs (AMD EPYC).", "RPBE single point on a slab in our DFT code, with a search for lower electronic states, 2 runs (84 to 102 atoms): 30 to 90 s each on 16 vCPUs (AMD EPYC, Intel Xeon).", "searches for saddles and their ends with a learned potential, and not DFT (102 atoms): 42 s on one shared H100.", "rev-vdW-DF2 force constants of an adsorbate by finite differences in our DFT code, 3 runs (102 atoms): 447 to 1,052 s each on 16 vCPUs (AMD EPYC, Intel Xeon)."]}